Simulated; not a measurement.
{"formula": "NiTaO4", "space_group": "P2/c", "property": "refractive index and optical absorption", "method": {"name": "r²SCAN+U by independent particles, moved to HSE06's gap, without excitons, local fields, phonons or spin–orbit coupling", "program": "dft", "known_error": "We have no test on magnets, and in our tests on 54 other crystals with direct gaps over 1.2 eV, it missed the refractive index measured below the gap by 3% on average."}, "notes": ["HSE06 can hold up moments and open a false gap in a compound that is really a metal, as many with one d electron or a mixed valence are.", "The onsets share the error of HSE06's gap. In our tests on 44 magnetic insulators of 3d metals, HSE06 missed the measured gap, mostly an edge of absorption, by 0.7 eV on average, and was usually too wide.", "Coordinates of k are in the reciprocal axes of the conventional cell.", "The remaining notes are on the crystal's structure and ground state.", "In our tests on oxides, the gap in r²SCAN with a U missed measured ones by 0.5 eV on average, and was about as often too wide as too narrow.", "r²SCAN+U can choose the wrong magnetic order, or give one to a crystal that really has none."], "caution": "Some of these results are doubtful; see the notes after them.", "structure": {"cell": {"a": 4.524, "b": 5.446, "c": 5.067, "beta": 93.75}, "sites": [["Ni", "2e", 0, 0.1481, 0.25], ["Ta", "2f", 0.5, 0.6829, 0.25], ["O", "4g", 0.231, 0.1034, 0.909], ["O", "4g", 0.2692, 0.3862, 0.4137]], "relaxed_in": "r²SCAN+U (U = 2.4 eV on Ni)", "starting_structure": "a calculated one from the Open Quantum Materials Database"}, "values": {"refractive_index_at_long_wavelengths": 2.77, "electronic_permittivity": 7.65, "refractive_index_at_589_nm": 3.61, "refractive_index_at_589_nm_by_polarisation": {"at 32° from c": 2.93, "at 36° from a": 3.85, "along b": 3.98}, "birefringence_at_long_wavelengths": 0.614, "birefringence_at_589_nm": 1.052, "abbe_number": null, "onset_of_direct_absorption_at_1_per_μm_eV": 1.9, "onset_above_band_gap_eV": 0.33, "onset_of_direct_absorption_at_10_per_μm_eV": 1.95, "direct_absorption_at_589_nm_per_μm": 20, "efficiency_of_an_ideal_solar_cell_0.5_μm_thick_by_direct_absorption_percent": 19.7}, "ground_state": {"method": "r²SCAN+U", "program": "dft", "energy_above_hull_meV_per_atom": 100, "magnetic_order": "ferromagnetic"}, "notes_on_the_results": {"notes": ["Every transition is moved up by 1.37 eV, which makes the least direct gap 1.90 eV, as in HSE06. The band gap in HSE06 is 1.57 eV, and without phonons nothing is absorbed between the two.", "The transition across r²SCAN+U's least direct gap, at a point near k = (0.25, 0.08, −0.31), is weak: its Kane energy 2|p|²/m is 0.35 eV, as a mean over polarisations. No transition at that point up to 3.0 eV higher has a mean Kane energy of 1 eV. But absorption is strong just above that gap, so the transition across the least direct gap doesn't describe the edge.", "Some polarisation reaches 1 per μm at 1.90 eV, and at 2.02 eV all of them do, a spread of 0.12 eV. The first polarisation lies at 25° from a and the last at 18° from c, 87° apart.", "Up to 9 eV, the mean ε₂, smoothed, has peaks of 9.4 at 2.5 eV and 6.0 at 7.2 eV.", "Light of 589 nm lies above the direct gap, so the index there is the real part of a complex one, which we haven't tested and which can change fast with the wavelength. The mean index doesn't rise from 656 nm to 486, where it is 3.77 and 3.02, so it has no Abbe number.", "Sunlight (AM1.5G) offers 26.4 mA/cm² above the band gap of 1.57 eV, of which a film 500 nm thick on a mirror, with no reflection at its front, absorbs 16.9 by direct transitions. With only the radiative loss of a perfect absorber with that gap, a film's efficiency would be 19.7%. With so indirect a gap a real film also absorbs with a phonon's help, as silicon does, and could be far more efficient. That is as uncertain as the absorption near the edge.", "The shift exceeds the gap that it corrects, so the strength of the absorption near the edge is uncertain. Where that absorption is strong, the index is uncertain too, even at long wavelengths. In a magnet one shift for all transitions is crude, and those within an ion's own shell, which colour many such crystals, are missing.", "The remaining notes are on the crystal's structure and ground state.", "Another structure of this formula, one built by analogy with a form of FeTaO₄, in space group I4_1md, lies 10 meV per atom below the crystal."]}, "run_times": {"this_property": ["HSE06 single point with band energies (12 atoms, 60 k-points, bands at 11 k-points, spin-polarised): 45 s on 16 vCPUs (AMD EPYC).", "r²SCAN+U single point with independent-particle optics, 2 runs (12 atoms, 336 k-points, spin-polarised): 40 s (1 k-point for the optics, 36 empty bands) and 3.8 min (51 empty bands) on 16 vCPUs (AMD EPYC).", "Together these used 83 vCPU-minutes."]}}